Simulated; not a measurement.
{"formula": "Ga4Sb3As", "space_group": "P-43m", "property": "Raman spectrum", "method": {"name": "harmonic modes at Γ, from force constants by displacements in r²SCAN+rVV10, and Born charges and Raman tensors by perturbation theory in r²SCAN, with Placzek's formula for a powder's areas at 532 nm and 300 K, off resonance", "program": "The DFT code, with our own scripts for the modes, their symmetries and their areas", "known_error": "In our tests on 40 insulators, half of 110 measured Raman lines were met within 1.4%, and nine in ten within 7%."}, "notes": ["Strongest means of largest area. Widths aren't calculated, and a narrow line may stand taller.", "Only a few kinds of bond are examined in naming a mode's motion, so it may also stretch others.", "The values leave out spin–orbit coupling.", "The remaining notes are on the crystal's structure and ground state.", "With spin–orbit coupling a gap in r²SCAN+rVV10 is usually too narrow, so it needn't be nearer the real one than the gap without."], "caution": "Some of these results are doubtful; see the notes after them.", "structure": {"cell": {"a": 5.993}, "sites": [["Ga", "4e", 0.241, 0.241, 0.241], ["Sb", "3c", 0, 0.5, 0.5], ["As", "1a", 0, 0, 0]], "relaxed_in": "r²SCAN+rVV10", "starting_structure": "an ordered model of a disordered alloy, made by putting other elements into a structure from the Materials Project or the Crystallography Open Database and relaxing it with the learned potential PET-OMat"}, "values": {"lines_allowed_by_symmetry": 6, "strongest_line_cm-1": null, "strongest_line_percent_of_area": null, "strongest_line_efficiency_1e-9_per_cm_per_sr": null, "total_efficiency_1e-9_per_cm_per_sr": null, "lines": [{"frequency_cm-1": 62, "symmetry": "T2", "area_percent_of_strongest": null, "kinetic_energy_and_motion": "Ga 48%, Sb 33%, As 18%"}, {"frequency_cm-1": 175, "symmetry": "T2", "area_percent_of_strongest": null, "kinetic_energy_and_motion": "Sb 74%, As 21%"}, {"frequency_cm-1": 209, "symmetry": "A1", "area_percent_of_strongest": null, "kinetic_energy_and_motion": "Ga 100%; stretches Ga–As"}, {"frequency_cm-1": 218, "symmetry": "E", "area_percent_of_strongest": null, "kinetic_energy_and_motion": "Ga 100%; stretches Ga–Sb"}, {"frequency_cm-1": 219, "symmetry": "T2", "area_percent_of_strongest": null, "kinetic_energy_and_motion": "Ga 53%, Sb 27%, As 20%; stretches Ga–Sb"}, {"frequency_cm-1": 237, "symmetry": "T2", "area_percent_of_strongest": null, "kinetic_energy_and_motion": "Ga 55%, As 31%; stretches Ga–As and Ga–Sb"}], "optical_modes_by_where_symmetry_allows_them": {"Raman": "A1 + E", "Raman and infrared": "4T2", "neither Raman nor infrared": "2T1"}, "mean_electronic_permittivity": 14.98}, "measured": ["Measured on GaAs0.25Sb0.75 (alloy): electronic permittivity 12.1 (film, 77 K, spectral thermal emittance)."], "ground_state": {"method": "r²SCAN+rVV10", "program": "dft", "energy_above_hull_meV_per_atom": 24, "magnetic_order": "none"}, "notes_on_the_results": {"notes": ["In r²SCAN+rVV10 the crystal has almost no gap, so any laser would be in resonance.", "In r²SCAN+rVV10 the least direct gap is only 0.36 eV, under our limit of 0.7 eV, below which a response of third order depends strongly on the gap, and may not be converged. So the lines' areas are unsettled, and nothing that rests on them counts as a value.", "By the unsettled areas, the line of largest area, at 237 cm⁻¹ and of symmetry T2, has an efficiency of 62338 × 10⁻⁹ per cm and steradian, and 75% of the area of all the transverse lines. Together, they have 83340 × 10⁻⁹ per cm and steradian.", "With a least direct gap of only 0.36 eV in r²SCAN+rVV10, the Raman strengths are rough, and in our test a gap of 1.2 eV gave ZnO the wrong strongest line. They grow fast as a gap narrows, so any error in the gap shows in them, and a laser of 2.33 eV that is near the real gap, or above it, gives other strengths, by resonance.", "Polar modes are given at their transverse frequencies, with only the Raman area that is scattered within about 15 cm⁻¹ of those. Their longitudinal and oblique waves scatter at other frequencies, up to 247 cm⁻¹, and are left out of the lines, the total and the shares.", "A separate calculation of its harmonic spectrum, by frozen waves, found no imaginary mode at its own wavevectors.", "The remaining notes are on the crystal's structure and ground state.", "In r²SCAN+rVV10, a gap as narrow as this crystal's is often half the real one, or less."]}, "run_times": {"this_property": ["r²SCAN+rVV10 finite-difference Γ-point phonons with their ground state (8 atoms, 256 k-points): 36 s on 16 vCPUs (AMD EPYC).", "r²SCAN DFPT permittivity and Born charges with their ground state (8 atoms, 256 k-points, further k-points of its own for the field's response): 31 s on 16 vCPUs (AMD EPYC).", "r²SCAN DFPT Raman tensors and χ⁽²⁾ with their ground state (8 atoms, 4×4×4 k-mesh, 9×9×9 k-mesh for the density and further k-points of its own for the field's response): 4.1 min on 16 vCPUs (Intel Xeon).", "Together these used 83 vCPU-minutes."]}}